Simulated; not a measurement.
{"film": "HfN", "face": "HfN(100)", "precursor": "HfCp2Cl2", "co_reactants": ["(CH3)3CNH2"], "abbreviations": {"CpH": "cyclopentadiene, C5H6", "Cp": "cyclopentadienyl, C5H5"}, "about": "A calculated cycle of thermal atomic layer deposition (ALD), in growth on one face of the film itself, so it says nothing of nucleation on another material. Its values are calculated, and use a measurement only where they say so. The precursor and the process may never have been tried, and volatility wasn't calculated. * marks an adsorbed species, (g) a gas and (s) a solid. Formulas show which atoms are joined, and no multiple bonds.", "caveat": "In rev-vdW-DF2's tests of this slab with Cl, CO and an adatom, a finer k-mesh than the energies' moved an energy of adsorption by up to 0.02 eV (1.1%), a wider cell (where the site was the same) by 0.01 eV (0.6%), and more held layers by 0.07 eV (3.0%), where the percentages are of those energies' mean size. Its low work function can bring the program's warning of density in the vacuum, but 7.5 Å more vacuum moved the energies of NH₃, NH₂ and Br by at most 0.001 eV (0.1% of their binding). Vibrations are taken on a rigid slab, so by the reduced mass the stretch of a bond to one of its N, other than H's, can be a quarter or more too low.", "series": ["Thermal ALD on HfN(100) with (CH3)3CNH2, in which the metal's precursor changes", "Thermal ALD on HfN(100) from HfCp2Cl2, in which the co-reactant changes", "Thermal ALD from HfCp2Cl2 and (CH3)3CNH2, in which the film or its face changes"], "conditions": "HfCp2Cl2 at 10 Pa for 2 s, then (CH3)3CNH2 at 100 Pa for 10 s, each followed by 5 s in vacuum.", "method": {"slab": "The slab was cut from the crystal at rev-vdW-DF2's lattice (a = 4.529 Å), and is 6.9 Å thick, with its lowest 50% of atoms held and Hf and N outermost. In rev-vdW-DF2 it had the lowest surface energy of 6 endings with the film's own formula, of 6 low-index faces that aren't polar, each in its smallest cell.", "dft": "Plane-wave PAW DFT in our DFT code. Each adsorbed fragment and each step was calculated alone on a slab about 11 to 14 Å wide. Learned potentials proposed poses and paths, and rev-vdW-DF2 gave the structures and the adsorbates' harmonic vibrations. r²SCAN+rVV10, optB88-vdW and RPBE are single points on those. optB88-vdW is close kin to rev-vdW-DF2, so their agreement shows little. RPBE has no dispersion, and can leave a molecule unbound on those structures, which acts as a false barrier to its landing, so its kinetics means little for bulky precursors.", "network": "The steps were listed by rule: the loss of each ligand, the scissions of small fragments, chosen transfers of H and of ligands, and the ways to volatile products. A step outside that list may be faster. A metal complex or silane that any of our cycles doses is taken only in the pose in which it lands, even where a step makes it on the face. Some have a form that is lower by 0.2 to about 2 eV, so such a step can be far too slow. A larger ligand breaks down only by the one or two routes that a rough search with the learned potential PET-MAD found easiest, and takes H in one order. That choice matters: for one Ru precursor, adding other cycles' carbon fragments cut the growth 7 to 600 times, and the precursor's own deposition thousands of times. On a nitride the metal can also take one NH3, or a fragment of it, which may have fewer H as ligands leave. It keeps that while its other ligands leave in one assumed order. The metal and its N then join a nitride as at a kink, bare or with one adsorbed O, or in the further run with one halogen, and nitrides can grow in every run. No N bridges two adsorbed metal atoms, and the slab's own N can be bonded to, but leaves only by way of the solid. An amine or a hydrazine gives the metal N only by breaking on the face. For crowding, species with only N, H and the metal count as a co-reactant's, whichever reactant brought their N.", "rates": "Harmonic transition-state theory, on the adsorbates' own modes less a saddle's lowest, with those under 50 cm⁻¹ raised to that, and ideal gases with their full entropy. There's no tunnelling, and equivalent paths count once. Diffusion and a molecule's landing in its adsorbed state are assumed to have no barrier. An atom joins or leaves a solid, with no barrier, as a bare adatom. On a flat face a lone one usually lies well above the solid, so the last ligand may leave more easily at a real step or island. A metal atom can also do so with one of the face's O, as at a kink, and in a further run with one halogen. Either can give etching, which may or may not be real. Where DFT's layers of a compound film's own elements, or of Al or Zn, gather into islands, atoms also pass straight between those and the solids, which can speed etching as well as growth, though a step's values are a lone adatom's. Other atoms first have to leave theirs.", "simulation": "Our own mean-field rate equations, with 15 sites a nm² and nothing fitted to measurements, ran from the clean face for up to 100 cycles. Residues can go on building up for thousands, so even a growth that isn't marked as still changing may later fall, or stop. By-products never return, one with a metal, Si or B but no C or H leaves no faster than its vapour pressure in that functional allows (where it isn't also a reactant, and the calculated solids and 100 Pa of O2 can make it up; RPBE's is often many powers of ten above the others', and can give false etching), and the face keeps its structure. In a cycle, residues stay on top and block the face, and a solid that their chemical potentials favour is only noted. The precursor was also run by itself, on the steps that all its cycles on this face share, and once more with its metal's carbides, nitrides, oxides and phosphides free to grow and one atomic layer of the film within reach. Any carbon of its own can also become graphite, with no barrier, in a third such run, and in no other. In those three its own O, and its N except on a nitride, are crowded as its other fragments are. No other solid has a surface of its own, so the model can miss the growth of an oxide that ends a real window. The cycles ended sooner only where they repeated exactly, or were very slow to integrate. Any others are marked as still changing if their deposit varied by over 5% plus 0.005 atoms a nm² in the last 30, unless they swing. A swing's mean can depend on the time steps. The metal and each calculated compound of the film's two elements can grow, with no barrier to nucleation or to mixing, though a bare metal atom reaches a compound only through its pure solid, and one atomic layer of the earlier film can react in each cycle, or in the whole of a reactant's run by itself. Many windows rest on that depth. Bare foreign adatoms that are under 1e-20 a site name no solid, unless the face also holds islands of them, or bare carbon chains.", "crowding": "A fragment's binding weakens as in DFT's layers of it, or of one with the same two or more atoms other than H, and steeply beyond the densest, which a small cell can make too sharp for a large ligand. Any other, and NH3, is raised by the layer's spreading pressure times its van der Waals footprint, and if it's volatile by at most its binding. Any attraction in DFT's layers is left out, unless single atoms gather into islands. A gas with a calculated vapour pressure counts as volatile above 1e-4 Pa, a sharp switch that can itself start or stop the growth. Only this cycle's own layers lend their curves, so another cycle on this face may crowd the same fragment differently. A molecule that may lie on top of the layer takes almost no room, so one that evaporates slowly can pile up past a layer. A metal complex's saddle is raised as its reactants are, and any other by the mean of its two sides. There are no hydrogen bonds between unlike species, so NH3 and H2O are hindered too much. In 5678 of our rev-vdW-DF2 calculations of a fragment or a saddle in a layer of another, made after this rule was chosen, the mean rise was 0.52 eV, and 0.80 eV by this rule, whose mean error was 0.50 eV (77% of the rises' mean size). 40% of those layers were of O, CO, Cl or F, and 75% on pure metals. A full layer can jam, since a step's products need their whole size in it, which can give a false lack of growth. Growth can be very sensitive to those sizes: making one residue 7% smaller cut one cycle's a hundredfold, and giving fragments that differ only in H their own sizes, in place of one, moved some onsets by over 200 K, in several functionals alike. The model also assumes that H crowds only H, that bare metal atoms crowd only each other, that a co-reactant's own O, N, halogen, Si, B, Al or Zn species crowd only each other (but for O beside a halide or oxide precursor), and that all the rest crowd each other. In DFT's layers those groups do crowd each other. The assumption stands in for a real layer's defects and for reactions on top of it, so the groups' amounts can add up to more than a real face holds. One further run has a single group. Where a layer was calculated in two cells, and its lone fragment binds more strongly in the wider one than in the narrower, that gain is left out, as is any smaller repulsion."}, "checks_against_measurements": ["This model missed our pass mark against published processes (70% of each outcome right, and temperatures within 50 K, better than guessing their median and 75% in order). So did an earlier version, whose cases guided its changes. It ran at its own doses, on flat faces, and is fitted to no case, but wasn't built blind to any. Growth counted, self-limited or not, at any temperature that the paper tried, unless one foreign solid stayed favoured. The figures are rev-vdW-DF2's. Its new cases are too few for a pass. Of 6 processes that grew the metal, it grew it in 3, but all of those are just old cases with one more dose. In 6 that grew an oxide or a nitride, it grew no metal, but nothing else either. For 7 precursors, its temperatures of decomposition were a mean 219 K from the published ones (42% of the absolute temperature; +162 K with its sign), or 120 K (23%; +40 K) if their carbon can become graphite, against 85 K for guessing their median. Many of the published ones are only upper bounds, and one is disputed. On the old cases, which are no test of the changes, it grew the metal in 19 of the 24 that did (RPBE in 4, and rev-vdW-DF2 in 2 if every adsorbate crowds every other), and wrongly in 3 of the 11 that didn't. It was off by 78 K (16%; +58 K) in 18 lowest reported temperatures of growth, against 47 K for guessing, and by 267 K (50%; +255 K) in 8 of decomposition, or 126 K (24%; +37 K) with graphite, against 86 K. Temperatures outside 50 to 650 °C count as those ends, and without graphite 9 of the 15 precursors didn't decompose below 650 °C. Most of the processes that grew the metal burn the ligands of Ru, Rh or Ir, and none confirms the model's growth from a chloride, or of a silicide or an aluminide.", "The model also missed our pass mark on published processes for Co, Cu, Ni, Pt, W and four nitrides, with no silicide or aluminide among them. They were listed beforehand, but the model was then changed after runs on closely related cycles, and a few weren't calculated. In rev-vdW-DF2 it grew the metal in 13 of 15 that did (7 if every adsorbate crowds every other, and 4 in RPBE), though two of those were only a Cu precursor's own decomposition. The count stayed at 13 until more of nitrogen's steps were added, which made it 14, but that came after these results had been seen, so the gain is no test. It grew the metal in just 2 of 12 more that had been set aside as poorer tests. It grew a conducting nitride in 2 of 10 that did, and only from 450 °C. Of 28 that gave an oxide, another nitride or nothing, it wrongly grew the conductor in 11 (4 with that crowding), and nothing in 14. With O₂ or O₃ as the only co-reactant, all 12 processes of Co, Cu, Ni and W really gave oxides, but it gave the metal in 7. It was off by a mean 122 K (23% of the absolute temperature; +89 K with its sign) in 11 lowest reported temperatures of growth, most of all on the nitrides, against 79 K for guessing their median. In 11 temperatures of decomposition, many only bounds and none on Cu or Ni, it was off by 264 K (51%; +264 K), or 135 K (26%; +84 K) with graphite, against 66 K. Those figures count as 650 °C the 2 that didn't grow below that, and the 7 that didn't decompose (1 with graphite).", "Against the tabulated enthalpies of 26 whole reactions of 12 precursors (halides, carbonyls and RuO₄), for each molecule of precursor, the mean absolute error was 1.57 eV (47% of the mean size) in rev-vdW-DF2, 1.59 (47%) in r²SCAN+rVV10, 1.94 (57%) in optB88-vdW and 1.76 (52%) in RPBE. Every one was too far uphill in every method, so the methods' spread doesn't show this error. VASP repeated three of them in all but RPBE, and was a further 0.05 to 0.36 eV uphill (2% to 13% of the error). In rev-vdW-DF2, 93 differences between them of over 0.3 eV (5.1 on average) were 15% off, and 95% had the right sign. So rev-vdW-DF2 missed our pass mark (0.5 eV and 15%). For 3 that burn two precursors' ligands, the mean absolute error was 5.53 eV (8.9% of the mean size) in rev-vdW-DF2, 4.46 (7.1%) in r²SCAN+rVV10, 5.67 (9.1%) in optB88-vdW and 4.88 (7.8%) in RPBE. So rev-vdW-DF2 missed our pass mark (the same).", "Against 15 barriers of small molecules on Ru, Rh, Ir and NiAl, derived from measurements (three are those of functionals that match molecular beams, one of them RPBE), the mean absolute error was 0.41 eV (46% of the mean size) in rev-vdW-DF2, 0.50 (55%) in r²SCAN+rVV10, 0.35 (39%) in optB88-vdW and 0.16 (18%) in RPBE. On average rev-vdW-DF2 put the 7 from the gas 0.56 eV (77%) too low, the 5 splittings on the surface 0.29 eV (31%) too low and the 3 recombinations 0.28 eV (22%) too high. In rev-vdW-DF2, 29 differences between them of over 0.2 eV (0.87 on average) were 58% off, and 86% had the right sign. So rev-vdW-DF2 missed our pass mark (0.2 eV and 25%, with differences under 50% off and 85% right in sign). RPBE met it. Trends between faces are barely tested. No measured case had a halogen, a precursor or a large ligand, or was on Mo or a silicide.", "Against 9 binding energies of H, O and small molecules on Ru, Rh and Ir, derived from measurements, the mean absolute error was 0.33 eV (29% of the mean size) in rev-vdW-DF2, 0.49 (43%) in r²SCAN+rVV10, 0.33 (29%) in optB88-vdW and 0.29 (25%) in RPBE. In rev-vdW-DF2, all of them were too strong. RPBE's error is mostly that of NH₃ and two alkanes, which it binds too weakly or not at all. In rev-vdW-DF2, 7 differences between them of over 0.2 eV (0.61 on average) were 25% off, and 100% had the right sign. So rev-vdW-DF2 missed our pass mark (0.2 eV and 25%, with differences under 50% off and 85% right in sign). Trends between faces are barely tested. No measured case had a halogen, a precursor or a large ligand, or was on Mo or a compound."], "this_network": {"fragments": 147, "steps": {"with a saddle": 263, "with no saddle on their lowest proposed path": 1, "with an estimated top": 26, "dropped, since a fragment of theirs falls apart by itself": 3, "left out for want of a value": 3}, "layers": 15, "left_out": ["Hf(NH2)Cp2Cl2* + H* → Hf(NH2)Cp2Cl* + HCl*", "HfCp2(NH)Cl2* + H* → HfCp2(NH)Cl* + HCl*", "HfCl2* + H* → HfCl* + HCl*"]}, "how_steps_are_given": "Each functional's list is the reaction energy and the barrier (electronic, in eV), and log10 of the rate constant per second at 200, 300 and 400 °C. All are for the bare face, and count from reactants that lie apart, so crowding changes them. A rate is the constant times each reactant's coverage, and a landing's is for one site at its dose's pressure. The bonds and the prefactor are rev-vdW-DF2's, and the prefactor goes with the electronic barrier at 300 °C. The lists of fastest steps rank only scissions, chosen transfers and desorption, and not additions or most other reverse steps, which may be faster.", "cycle": {"simulation": "rev-vdW-DF2's at 625 °C", "outcome": "self-limited growth, with solid C favoured; the precursor by itself deposits more if its residues can form HfC", "its last cycle's balance for each Hf atom, to two figures, without traces but with side reactions, which an endless supply of gas can make huge": "2.2 HfCp2Cl2(g) + 120 (CH3)3CNH2(g) → 0.98 HfN(s) + 1.1 HfCl4(g) + 12 CH3C(CH2)CH3(g) + 100 CH3C(CH3)NH(g) + 16 CH2CCH2(g) + 0.23 CH3CCH(g) + 6.5 C2H4(g) + 21 C2H2(g) + 12 HCN(g) + 140 H2(g) + 19 CH3(g) + 0.079 CH4(g) + 0.067 HCl(g) + 3 NH3(g)", "route": "One closed route along that cycle's net flows, for one unit of HfN. Others run beside it, so its net reaction needn't be the balance.", "net": {"reaction": "2 HfCp2Cl2(g) + (CH3)3CNH2(g) → HfN(s) + HfCl4(g) + CH3C(CH2)CH3(g) + 10 C2H2(g) + 3/2 H2(g)", "electronic energy, and free energy at 200, 300 and 400 °C with each gas at 1 bar, in eV": {"rev-vdW-DF2": [23.87, 14.12, 12.38, 10.63], "r²SCAN+rVV10": [25.44, 15.7, 13.96, 12.2], "optB88-vdW": [23.18, 13.43, 11.69, 9.94], "RPBE": [21.11, 11.37, 9.63, 7.87]}, "agreement": "The functionals agree on the sign at 300 °C, where they differ by up to 4.33 eV, or 36% of its mean size."}, "doses": [{"dose": "HfCp2Cl2", "sum": "2 HfCp2Cl2(g) → HfCl4(g) + Hf* + 10 C2H2(g)", "steps": [{"step": "HfCp2Cl2(g) → HfCp2Cl2*", "times": "2", "rev-vdW-DF2": [-1.76, 0.0, 3.6, 3.6, 3.5], "r²SCAN+rVV10": [-2.26, 0.0, 3.6, 3.6, 3.5], "optB88-vdW": [-2.0, 0.0, 3.6, 3.6, 3.5], "RPBE": [-0.6, 0.0, 3.6, 3.6, 3.5]}, {"step": "HfCp2Cl2* → HfCpCl2* + (Cp)*", "times": "2", "note": "Its top is the highest of several saddles.", "rev-vdW-DF2": [-1.51, 0.0, 11.9, 11.9, 11.9], "r²SCAN+rVV10": [-1.63, 0.02, 11.7, 11.7, 11.8], "optB88-vdW": [-1.53, 0.02, 11.6, 11.7, 11.7], "RPBE": [-0.56, 1.12, -0.1, 2.0, 3.5], "bonds_at_the_saddle": "Hf–C 2.54 Å", "log10_prefactor": 11.9}, {"step": "HfCpCl2* → HfCpCl* + Cl*", "rev-vdW-DF2": [0.04, 0.48, 7.2, 8.1, 8.7], "r²SCAN+rVV10": [-0.1, 0.44, 7.6, 8.4, 9.0], "optB88-vdW": [-0.01, 0.44, 7.6, 8.4, 9.0], "RPBE": [-0.15, 0.53, 6.7, 7.7, 8.3], "bonds_at_the_saddle": "Hf–Cl 3.37 Å", "log10_prefactor": 12.3}, {"step": "HfCpCl2* → HfCl2* + (Cp)*", "note": "Its top is the highest of several saddles.", "rev-vdW-DF2": [0.35, 1.34, -1.3, 1.2, 2.9], "r²SCAN+rVV10": [0.29, 1.34, -1.3, 1.2, 2.9], "optB88-vdW": [0.25, 1.24, -0.2, 2.1, 3.6], "RPBE": [0.53, 1.44, -2.4, 0.3, 2.1], "bonds_at_the_saddle": "Hf–C 2.89 Å", "log10_prefactor": 13.0}, {"step": "HfCpCl* → Hf(Cp)* + Cl*", "rev-vdW-DF2": [0.79, 1.19, 0.3, 2.5, 4.1], "r²SCAN+rVV10": [0.64, 1.15, 0.7, 2.9, 4.4], "optB88-vdW": [0.72, 1.12, 1.0, 3.1, 4.6], "RPBE": [0.2, 0.82, 4.3, 5.8, 6.9], "bonds_at_the_saddle": "Hf–Cl 3.49 Å", "log10_prefactor": 13.0}, {"step": "Hf(Cp)* → Hf(cyclo[CCHCHCHCH])* + H*", "rev-vdW-DF2": [-0.05, 1.2, 1.4, 3.3, 4.7], "r²SCAN+rVV10": [-0.31, 1.16, 1.8, 3.6, 4.9], "optB88-vdW": [-0.17, 1.21, 1.3, 3.2, 4.6], "RPBE": [0.17, 1.58, -2.7, -0.1, 1.8], "bonds_at_the_saddle": "C–H 1.62 Å", "log10_prefactor": 13.8}, {"step": "Hf(cyclo[CCHCHCHCH])* → Hf* + cyclo[CCHCHCHCH]*", "note": "Its top is the highest of several saddles.", "rev-vdW-DF2": [1.5, 1.96, -7.5, -4.0, -1.5], "r²SCAN+rVV10": [1.47, 1.97, -7.6, -4.1, -1.6], "optB88-vdW": [1.38, 1.86, -6.5, -3.1, -0.8], "RPBE": [1.81, 2.41, -12.3, -7.9, -4.8], "bonds_at_the_saddle": "Hf–C 4.13 Å", "log10_prefactor": 13.2}, {"step": "(Cp)* → cyclo[CCHCHCHCH]* + H*", "times": "3", "rev-vdW-DF2": [0.37, 1.6, -3.6, -0.8, 1.1], "r²SCAN+rVV10": [0.07, 1.48, -2.3, 0.2, 2.0], "optB88-vdW": [0.23, 1.56, -3.1, -0.5, 1.4], "RPBE": [0.3, 1.57, -3.2, -0.5, 1.3], "bonds_at_the_saddle": "C–H 1.68 Å", "log10_prefactor": 13.2}, {"step": "cyclo[CCHCHCHCH]* → cyclo[CCCHCHCH]* + H*", "times": "4", "rev-vdW-DF2": [0.72, 1.73, -4.6, -1.6, 0.5], "r²SCAN+rVV10": [0.43, 1.66, -3.9, -1.0, 1.0], "optB88-vdW": [0.59, 1.72, -4.5, -1.5, 0.6], "RPBE": [0.54, 1.7, -4.3, -1.4, 0.7], "bonds_at_the_saddle": "C–H 1.71 Å", "log10_prefactor": 13.6}, {"step": "cyclo[CCCHCHCH]* → CHCHCHCC*", "times": "4", "rev-vdW-DF2": [0.53, 1.23, 1.2, 3.4, 4.9], "r²SCAN+rVV10": [0.53, 1.28, 0.7, 2.9, 4.5], "optB88-vdW": [0.4, 1.13, 2.3, 4.3, 5.7], "RPBE": [0.43, 1.34, 0.1, 2.4, 4.1], "bonds_at_the_saddle": "C–C 2.54 Å", "log10_prefactor": 14.2}, {"step": "CHCHCHCC* → CHCC* + C2H2*", "times": "4", "rev-vdW-DF2": [0.96, 1.2, 0.6, 2.7, 4.2], "r²SCAN+rVV10": [0.67, 1.03, 2.4, 4.2, 5.5], "optB88-vdW": [0.81, 1.15, 1.2, 3.2, 4.6], "RPBE": [0.85, 1.33, -0.7, 1.6, 3.3], "bonds_at_the_saddle": "C–C 2.08 Å", "log10_prefactor": 13.3}, {"step": "HfCl2* + Cl* → HfCl3*", "rev-vdW-DF2": [0.12, 0.5, 6.8, 7.8, 8.4], "r²SCAN+rVV10": [0.12, 0.57, 6.0, 7.1, 7.9], "optB88-vdW": [0.18, 0.51, 6.7, 7.7, 8.3], "RPBE": [0.29, 0.67, 5.0, 6.3, 7.1], "bonds_at_the_saddle": "Hf–Cl 3.42 Å", "log10_prefactor": 12.1}, {"step": "HfCl3* + Cl* → HfCl4*", "rev-vdW-DF2": [-0.82, 0.4, 7.9, 8.7, 9.2], "r²SCAN+rVV10": [-0.66, 0.51, 6.7, 7.7, 8.3], "optB88-vdW": [-0.76, 0.42, 7.7, 8.5, 9.0], "RPBE": [-0.53, 0.63, 5.5, 6.6, 7.4], "bonds_at_the_saddle": "Hf–Cl 3.70 Å", "log10_prefactor": 12.2}, {"step": "HfCl4* → HfCl4(g)", "rev-vdW-DF2": [4.36, 4.36, -27.5, -19.6, -14.1], "r²SCAN+rVV10": [4.99, 4.99, -34.2, -25.1, -18.8], "optB88-vdW": [4.52, 4.52, -29.2, -21.0, -15.3], "RPBE": [2.57, 2.57, -8.4, -3.9, -0.7], "log10_prefactor": 18.7}, {"step": "CHCC* → CHC* + C*", "times": "4", "rev-vdW-DF2": [1.14, 2.0, -8.0, -4.4, -1.8], "r²SCAN+rVV10": [1.13, 2.06, -8.7, -4.9, -2.3], "optB88-vdW": [1.16, 2.03, -8.3, -4.7, -2.1], "RPBE": [1.17, 1.97, -7.7, -4.1, -1.6], "bonds_at_the_saddle": "C–C 2.15 Å", "log10_prefactor": 13.2}, {"step": "2 C* → C2*", "times": "2", "rev-vdW-DF2": [-1.37, 1.54, -3.7, -0.8, 1.2], "r²SCAN+rVV10": [-1.32, 1.64, -4.8, -1.7, 0.4], "optB88-vdW": [-1.54, 1.5, -3.3, -0.5, 1.5], "RPBE": [-1.67, 1.5, -3.3, -0.5, 1.5], "bonds_at_the_saddle": "C–C 2.41 Å", "log10_prefactor": 12.7}, {"step": "C2* + H* → CHC*", "times": "2", "rev-vdW-DF2": [-0.43, 1.11, 1.1, 3.2, 4.6], "r²SCAN+rVV10": [-0.19, 1.31, -1.0, 1.4, 3.1], "optB88-vdW": [-0.29, 1.24, -0.2, 2.1, 3.7], "RPBE": [-0.31, 1.26, -0.5, 1.8, 3.5], "bonds_at_the_saddle": "C–H 1.52 Å", "log10_prefactor": 12.9}, {"step": "CHC* + H* → C2H2*", "times": "6", "rev-vdW-DF2": [-0.04, 0.88, 3.6, 5.2, 6.3], "r²SCAN+rVV10": [0.08, 1.04, 2.0, 3.9, 5.2], "optB88-vdW": [0.02, 0.99, 2.5, 4.3, 5.5], "RPBE": [-0.09, 1.02, 2.1, 4.0, 5.3], "bonds_at_the_saddle": "C–H 1.63 Å", "log10_prefactor": 13.0}, {"step": "C2H2* → C2H2(g)", "times": "10", "rev-vdW-DF2": [1.79, 1.79, -2.4, 0.9, 3.1], "r²SCAN+rVV10": [2.25, 2.25, -7.3, -3.2, -0.3], "optB88-vdW": [1.96, 1.96, -4.2, -0.6, 1.9], "RPBE": [1.44, 1.44, 1.3, 3.9, 5.7], "log10_prefactor": 16.6}]}, {"dose": "(CH3)3CNH2", "sum": "Hf* + (CH3)3CNH2(g) → HfN(s) + CH3C(CH2)CH3(g) + 3/2 H2(g)", "steps": [{"step": "(CH3)3CNH2(g) → (CH3)3CNH2*", "rev-vdW-DF2": [-1.27, 0.0, 5.0, 4.9, 4.9], "r²SCAN+rVV10": [-1.45, 0.0, 5.0, 4.9, 4.9], "optB88-vdW": [-1.4, 0.0, 5.0, 4.9, 4.9], "RPBE": [-0.29, 0.0, 3.3, 3.0, 2.8]}, {"step": "(CH3)3CNH2* → CH3C(CH3)CH3* + NH2*", "rev-vdW-DF2": [-0.75, 1.32, 1.0, 3.2, 4.7], "r²SCAN+rVV10": [-1.1, 1.2, 2.2, 4.2, 5.6], "optB88-vdW": [-0.92, 1.23, 1.9, 3.9, 5.4], "RPBE": [-0.69, 1.32, 0.9, 3.1, 4.7], "bonds_at_the_saddle": "C–N 2.26 Å", "log10_prefactor": 14.8}, {"step": "CH3C(CH3)CH3* → CH3C(CH2)CH3* + H*", "rev-vdW-DF2": [0.32, 1.36, 0.0, 2.3, 4.0], "r²SCAN+rVV10": [0.04, 1.48, -1.3, 1.3, 3.1], "optB88-vdW": [0.18, 1.35, 0.1, 2.4, 4.1], "RPBE": [0.25, 1.46, -1.1, 1.4, 3.2], "bonds_at_the_saddle": "C–H 1.79 Å", "log10_prefactor": 14.3}, {"step": "CH3C(CH2)CH3* → CH3C(CH2)CH3(g)", "rev-vdW-DF2": [0.9, 0.9, 7.3, 9.0, 10.1], "r²SCAN+rVV10": [1.37, 1.37, 2.3, 4.8, 6.6], "optB88-vdW": [1.1, 1.1, 5.1, 7.2, 8.6], "RPBE": [0.03, 0.03, 13.0, 13.1, 13.1], "log10_prefactor": 16.9}, {"step": "Hf* → Hf(s)", "reaction_energy_eV": {"rev-vdW-DF2": -2.29, "r²SCAN+rVV10": -2.27, "optB88-vdW": -2.17, "RPBE": -2.42}}, {"step": "NH2* → NH* + H*", "times": "2", "rev-vdW-DF2": [0.66, 1.87, -4.5, -1.3, 0.9], "r²SCAN+rVV10": [0.42, 1.88, -4.6, -1.5, 0.8], "optB88-vdW": [0.47, 1.81, -3.8, -0.8, 1.4], "RPBE": [0.33, 1.72, -2.9, 0.0, 2.0], "bonds_at_the_saddle": "N–H 1.61 Å", "log10_prefactor": 15.1}, {"step": "2 NH* → NH2* + N*", "rev-vdW-DF2": [0.31, 0.72, 5.0, 6.1, 6.9], "r²SCAN+rVV10": [0.36, 0.76, 4.6, 5.8, 6.7], "optB88-vdW": [0.39, 0.82, 3.9, 5.3, 6.2], "RPBE": [0.72, 1.11, 0.9, 2.7, 4.0], "bonds_at_the_saddle": "N–H 1.33 Å, N–H 1.31 Å", "log10_prefactor": 12.5}, {"step": "Hf(s) + N* → HfN(s)", "reaction_energy_eV": {"rev-vdW-DF2": -4.07, "r²SCAN+rVV10": -3.94, "optB88-vdW": -3.93, "RPBE": -3.53}}, {"step": "2 H* → H2*", "times": "3/2", "rev-vdW-DF2": [0.57, 1.15, 0.9, 3.0, 4.5], "r²SCAN+rVV10": [0.92, 1.37, -1.5, 1.1, 2.9], "optB88-vdW": [0.73, 1.28, -0.5, 1.8, 3.5], "RPBE": [0.76, 1.35, -1.2, 1.3, 3.0], "bonds_at_the_saddle": "H–H 1.17 Å", "log10_prefactor": 13.1}, {"step": "H2* → H2(g)", "times": "3/2", "rev-vdW-DF2": [0.15, 0.15, 12.4, 12.5, 12.6], "r²SCAN+rVV10": [0.22, 0.22, 11.7, 11.9, 12.1], "optB88-vdW": [0.16, 0.16, 12.3, 12.5, 12.5], "RPBE": [-0.05, 0.0, 13.0, 13.1, 13.1], "log10_prefactor": 13.9}]}]}, "competing_reactions": {"fastest_steps_of_each_reactant_and_ligand": {"HfCp2Cl2*": [{"step": "HfCp2Cl2* → HfCpCl2* + (Cp)*", "values": "as above"}, {"step": "HfCp2Cl2* → Hf(cyclo[CCHCHCHCH])CpCl2* + H*", "rev-vdW-DF2": [-1.71, 0.33, 9.7, 10.1, 10.4], "r²SCAN+rVV10": [-2.08, 0.27, 10.3, 10.6, 10.8], "optB88-vdW": [-1.86, 0.33, 9.8, 10.1, 10.4], "RPBE": [-0.55, 0.71, 5.7, 6.8, 7.6], "bonds_at_the_saddle": "C–H 1.46 Å", "log10_prefactor": 13.0}, {"step": "HfCp2Cl2* → HfCp2Cl* + Cl*", "rev-vdW-DF2": [-1.07, 0.63, 6.1, 7.2, 7.9], "r²SCAN+rVV10": [-1.3, 0.57, 6.7, 7.7, 8.3], "optB88-vdW": [-1.09, 0.61, 6.2, 7.3, 8.0], "RPBE": [-0.01, 0.79, 4.3, 5.7, 6.7], "bonds_at_the_saddle": "Hf–Cl 4.89 Å", "log10_prefactor": 12.7}, {"step": "HfCp2Cl2* → HfCp2Cl2(g)", "rev-vdW-DF2": [1.76, 1.76, -0.9, 2.2, 4.4], "r²SCAN+rVV10": [2.26, 2.26, -6.3, -2.2, 0.6], "optB88-vdW": [2.0, 2.0, -3.5, 0.1, 2.6], "RPBE": [0.6, 0.6, 11.3, 12.3, 13.0], "log10_prefactor": 17.7}], "(CH3)3CNH2*": [{"step": "(CH3)3CNH2* → (CH3)3CNH2(g)", "rev-vdW-DF2": [1.27, 1.27, 4.2, 6.4, 7.9], "r²SCAN+rVV10": [1.45, 1.45, 2.3, 4.8, 6.5], "optB88-vdW": [1.4, 1.4, 2.9, 5.3, 6.9], "RPBE": [0.29, 0.29, 13.0, 13.1, 13.1], "log10_prefactor": 17.6}, {"step": "(CH3)3CNH2* → (CH3)3CNH* + H*", "rev-vdW-DF2": [-0.41, 0.98, 3.6, 5.2, 6.3], "r²SCAN+rVV10": [-0.73, 0.95, 4.0, 5.4, 6.5], "optB88-vdW": [-0.58, 1.03, 3.1, 4.8, 5.9], "RPBE": [-0.6, 1.08, 2.6, 4.3, 5.5], "bonds_at_the_saddle": "N–H 1.47 Å", "log10_prefactor": 13.8}, {"step": "(CH3)3CNH2* → CH3C(CH3)CH3* + NH2*", "values": "as above"}], "(Cp)*": [{"step": "(Cp)* → cyclo[CCHCHCHCH]* + H*", "values": "as above"}]}, "the_precursor_alone": {"about": "One dose and purge of the precursor on the clean face at 400 °C, in rev-vdW-DF2's simulation.", "gases_given_off_less_taken_up_per_nm2": {"HfCp2Cl2(g)": -1.1, "H2(g)": 0.85, "C2H2(g)": 0.2, "CpH(g)": 0.019}, "left_on_each_nm2": {"cyclo[CCHCHCHCH]*": 1.0, "HfH(cyclo[CCHCHCHCH])Cl*": 0.73, "Cl*": 0.43, "HfCl4*": 0.23, "CHCC*": 0.2, "Hf(cyclo[CCHCHCHCH])Cl*": 0.12}, "one_of_its_routes": "HfCp2Cl2(g) → 2/3 HfH(cyclo[CCHCHCHCH])Cl* + 1/3 HfCl4* + 4/3 cyclo[CCHCHCHCH]* + 2/3 H2(g)", "steps": [{"step": "HfCp2Cl2(g) → HfCp2Cl2*", "values": "as above"}, {"step": "HfCp2Cl2* → Hf(cyclo[CCHCHCHCH])CpCl2* + H*", "values": "as above"}, {"step": "Hf(cyclo[CCHCHCHCH])CpCl2* → HfCpCl2* + cyclo[CCHCHCHCH]*", "rev-vdW-DF2": [0.57, 1.29, -1.0, 1.4, 3.2], "r²SCAN+rVV10": [0.52, 1.3, -1.1, 1.3, 3.1], "optB88-vdW": [0.55, 1.24, -0.4, 1.9, 3.5], "RPBE": [0.28, 0.92, 2.9, 4.7, 5.9], "bonds_at_the_saddle": "Hf–C 2.61 Å", "log10_prefactor": 12.8}, {"step": "HfCpCl2* → HfCpCl* + Cl*", "times": "2/3", "values": "as above"}, {"step": "HfCpCl2* → HfCl2* + (Cp)*", "times": "1/3", "values": "as above"}, {"step": "HfCl2* + Cl* → HfCl3*", "times": "1/3", "values": "as above"}, {"step": "HfCl3* + Cl* → HfCl4*", "times": "1/3", "values": "as above"}, {"step": "HfCpCl* + cyclo[CCHCHCHCH]* → Hf(cyclo[CCHCHCHCH])CpCl*", "times": "2/3", "rev-vdW-DF2": [-0.8, 0.49, 7.1, 8.0, 8.6], "r²SCAN+rVV10": [-0.67, 0.5, 7.0, 7.9, 8.6], "optB88-vdW": [-0.74, 0.51, 6.9, 7.8, 8.4], "RPBE": [-0.67, 0.69, 5.0, 6.3, 7.2], "bonds_at_the_saddle": "Hf–C 4.12 Å", "log10_prefactor": 12.3}, {"step": "Hf(cyclo[CCHCHCHCH])CpCl* + H* → HfH(cyclo[CCHCHCHCH])CpCl*", "times": "2/3", "rev-vdW-DF2": [-0.47, 0.31, 9.5, 10.1, 10.5], "r²SCAN+rVV10": [-0.41, 0.4, 8.5, 9.3, 9.8], "optB88-vdW": [-0.44, 0.33, 9.3, 9.9, 10.4], "RPBE": [-0.4, 0.28, 9.8, 10.3, 10.7], "bonds_at_the_saddle": "Hf–H 3.14 Å", "log10_prefactor": 12.8}, {"step": "HfH(cyclo[CCHCHCHCH])CpCl* → HfH(cyclo[CCHCHCHCH])Cl* + (Cp)*", "times": "2/3", "rev-vdW-DF2": [-0.05, 0.84, 3.5, 5.0, 6.1], "r²SCAN+rVV10": [-0.1, 0.88, 3.0, 4.6, 5.8], "optB88-vdW": [-0.06, 0.83, 3.5, 5.1, 6.2], "RPBE": [-0.16, 0.77, 4.2, 5.6, 6.6], "bonds_at_the_saddle": "Hf–C 2.75 Å", "log10_prefactor": 12.4}, {"step": "(Cp)* → cyclo[CCHCHCHCH]* + H*", "values": "as above"}, {"step": "2 H* → H2*", "times": "2/3", "values": "as above"}, {"step": "H2* → H2(g)", "times": "2/3", "values": "as above"}]}, "by_thermodynamics": {"about": "Each reactant's most favourable overall reaction by itself or with the film, whatever its rate, among the calculated solids and this network's gases, by rev-vdW-DF2's free energy at 300 °C.", "HfCp2Cl2": {"reaction": "HfCp2Cl2(g) → 1/2 HfC(s) + 7 C(s) + 1/2 HfCl4(g) + 5/2 CH4(g)", "electronic energy, and free energy at 200, 300 and 400 °C with each gas at 1 bar, in eV": {"rev-vdW-DF2": [-3.13, -4.41, -4.64, -4.85], "r²SCAN+rVV10": [-3.16, -4.44, -4.67, -4.88], "optB88-vdW": [-3.21, -4.48, -4.71, -4.93], "RPBE": [-2.53, -3.81, -4.04, -4.25]}, "agreement": "The functionals agree on the sign at 300 °C, where they differ by up to 0.67 eV, or 15% of its mean size."}, "(CH3)3CNH2": {"reaction": "3 HfN(s) + (CH3)3CNH2(g) → Hf3N4(s) + 5/4 C(s) + 11/4 CH4(g)", "electronic energy, and free energy at 200, 300 and 400 °C with each gas at 1 bar, in eV": {"rev-vdW-DF2": [-1.44, -2.64, -2.84, -3.03], "r²SCAN+rVV10": [-1.83, -3.02, -3.22, -3.42], "optB88-vdW": [-1.67, -2.86, -3.06, -3.26], "RPBE": [-1.28, -2.48, -2.68, -2.87]}, "agreement": "The functionals agree on the sign at 300 °C, where they differ by up to 0.54 eV, or 18% of its mean size."}}, "decomposition_in_the_gas": {"method": "Single points in Gaussian bases in our DFT code, on PBE0-D3(BJ) structures, for the single steps that a search with the learned potential OrbMol-v2 found likeliest. Saddles have transition-state theory's rates, and bonds that break without one a ceiling, from rejoining at every collision. The rates are for 10 Pa of the vapour in 100 Pa of N2, and are forward ones alone, so less is lost where the products rejoin. Surfaces, chains and routes of several steps aren't counted, and can be far faster. Against 5 measured rates of silanes' and aluminium alkyls' eliminations at high pressure, the rates were off by a mean factor of 18.1 in ωB97M-V, 19.8 in PBE0-D3(BJ) and 86.0 in r²SCAN-D4. As free-energy barriers, in ωB97M-V, 8 differences between them of over 0.2 eV (0.68 on average) were 29% off, and 100% had the right sign. So ωB97M-V missed our pass mark (tenfold, with differences under 50% off and 85% right in sign). No transition metal's rate was checked, nor the slowing at low pressure. These rates aren't in the simulation.", "HfCp2Cl2": {"fastest_at_400_°C": "HfCp2Cl2 → HfCpCl2 + Cp", "log10 of a ceiling on the calculated channels' forward rate per second at 200, 300 and 400 °C": {"ωB97M-V": [-21.7, -14.3, -9.2], "PBE0-D3(BJ)": [-20.1, -13.1, -8.1], "r²SCAN-D4": [-18.5, -11.7, -6.9], "ωB97M(2)": [-23.4, -15.8, -10.4]}}, "(CH3)3CNH2": {"fastest_at_400_°C": "(CH3)3CNH2 → CH3C(CH3)NH2 + CH3", "log10 of a ceiling on the calculated channels' forward rate per second at 200, 300 and 400 °C": {"ωB97M-V": [-17.9, -11.6, -7.0], "PBE0-D3(BJ)": [-16.1, -9.9, -5.6], "r²SCAN-D4": [-13.8, -7.9, -3.9], "ωB97M(2)": [-18.6, -12.3, -7.6], "CCSD(T)": [-18.3, -11.8, -7.1]}}}}, "simulated_growth": {"about": "Simulated every 25 °C. Growth is the metal's atoms a nm² in the last cycle, and counts from 0.15. It's unlimited, as in chemical vapour deposition, if it's over 30 or if a dose of the precursor by itself still deposits over a quarter as much after 200 to 1,900 s of it, on the shared steps, which lack any traps or routes that this cycle's add. That deposit may then still be changing, by tenfold or more. What one reactant deposits otherwise is named at about that share, and etching is a net loss of the metal. Such rates assume an endless supply of gas. Self-limited growth needn't be saturated, since the cycle may clear the residues that stop a reactant by itself. A window is where growth is self-limited, the metal's share of the deposit is within 9 at.% of the film's, the precursor doesn't go on depositing with its residues, and no foreign solid is named. One is named only if it's favoured at the end of every dose (in unlimited growth, of the precursor's), among the elements and the incomplete set of compounds, nearly all binary, that were calculated. The face also has to hold over one atom a nm² of each of its foreign elements, even if only in whole ligands, so a solid may be favoured within a window too. Of several, the one that gains most for each of its atoms is named, though another may be more stable. Here a deposit with over 7 N for 6 Hf is off the film's composition too, since Hf3N4 would otherwise count as HfN. Wherever growth passed those tests as self-limited, up to five cycles were also run with the precursor's dose 100 times as long, and likewise with that of any co-reactant with Al or Zn. The precursor's part of a deposit is its metal, and that co-reactant's is all the rest. Unless that part was then under 4.5 atoms a nm², or under 7.5 times the usual growth, whole runs followed with the dose 10 and 100 times as long, and one that swings gives its mean. A rise from one length to the next is steep if each usual dose's length adds over 0.15 atoms a nm², and over a quarter of the usual growth. Growth doesn't count as self-limited where that part passes 45 atoms a nm² (80 for the precursor on a metal, with a co-reactant of Si or B, or with one of Al or Zn where the precursor alone deposits under 0.15) with or after a steep rise, even if it then levels off. Where the hundredfold dose gave under 45, but over 13.5 and over 22.5 times the usual growth, a dose 1,000 times as long was run too, which counts only if its own rise is steep. All those runs start from the clean face, which a longer dose can poison sooner, so a rise can be missed. The amounts are given up to 400 °C, and not for the further runs. All four functionals put every checked deposition from a halide, a carbonyl or RuO4 too far uphill, by about half of its enthalpy's mean size, so a lack of growth, or etching, may be false even where they agree.", "doubt": "On a nitride the model has only some of the states through which a real cycle may run, and the metal has to lose its halogens and organic ligands before it joins the film. That can decide the outcome, so a lack of growth may be false. In rev-vdW-DF2 a deposit of another composition grows at 650 °C, which doesn't count as the film. At 650 °C the solids gain 0.52 N for each Hf. Any metal from the precursor by itself grows at this compound face's rates, though it would soon cover the face, so such growth may be false. The precursor's carbon has no sink in the model's main runs, so any that stays shuts the face, and limits the growth by assumption. A lack of deposition by the precursor alone, or a window's upper end, is therefore no sign that it's stable. In the other limit, if its carbon can also become graphite with no barrier, which may be too easy, the precursor alone first goes on depositing at 525 °C in rev-vdW-DF2. Only bare C atoms and chains become graphite, so any other fragments can jam the face, and delay that by over 100 K.", "rev-vdW-DF2": {"outcomes": {"50 to 100 °C": "no growth of HfN", "125 to 425 °C": "no growth of HfN, with solid C favoured", "450 °C": "no growth of HfN, with solid HfC favoured", "475 to 575 °C": "no growth of HfN, with solid C favoured", "600 °C": "no growth of HfN, with solid C favoured; the precursor by itself deposits more if its residues can form HfC", "625 °C": "self-limited growth, with solid C favoured; the precursor by itself deposits more if its residues can form HfC", "650 °C": "self-limited growth, off the film's composition, with solid C favoured; the precursor by itself deposits more if its residues can form HfC"}, "°C": [100, 150, 200, 250, 300, 350, 400], "Hf in a cycle": [0, 0, 0, 0, 0, 0, 0], "N in a cycle": [0, 0, 0, 0, 0, 0, 0], "Hf from the precursor alone, with no sink for its carbon": [0, 0, 0, 0, 0, 0, 0], "Hf from the precursor alone, if its residues can form solids, and its carbon graphite, with no barrier": [0, 0, 0, 0, 0, 0, 0], "still_changing_in_the_last_cycle": "450 to 475 °C", "C left in broken ligands by its first dose": [7.3, 7.4, 7.3, 7.5, 8.2, 9.9, 10], "at_400_°C_where_the_cycles_give_no_growth": {"left_on_each_nm2": {"CHCC*": 1.3, "Hf(cyclo[CCHCHCHCH])(NH)Cl*": 1.1, "CHCN*": 0.97, "HfH(cyclo[CCHCHCHCH])Cl*": 0.14}, "most_limiting_step": "HfCp(NH)* → HfCpN* + H*, in the dose and purge of (CH3)3CNH2. Its barrier on the bare face is 1.02 eV. Made ten times faster both ways, it raises the growth a few cycles later from 0.0015 to 0.0058, the most of 4 tried that pile up no residue. Over the last 20 of 200 more cycles the mean growth is 0.0024 with that haste, and 0.00076 without."}}, "r²SCAN+rVV10": {"outcomes": {"50 to 125 °C": "no growth of HfN", "150 to 325 °C": "no growth of HfN, with solid C favoured", "350 to 600 °C": "no growth of HfN, with solid HfC favoured", "625 to 650 °C": "no growth of HfN, with solid C favoured"}, "°C": [100, 150, 200, 250, 300, 350, 400], "Hf in a cycle": [0, 0, 0, 0, 0, 0, 0], "N in a cycle": [0, 0, 0, 0, 0, 0, 0], "Hf from the precursor alone, with no sink for its carbon": [0, 0, 0, 0, 0, 0, 0], "Hf from the precursor alone, if its residues can form solids, and its carbon graphite, with no barrier": [0, 0, 0, 0, 0, 0, 0], "C left in broken ligands by its first dose": [7.4, 7.4, 7.4, 9.2, 11, 11, 11], "at_400_°C_where_the_cycles_give_no_growth": {"left_on_each_nm2": {"CHCC*": 1.9, "CHCCH*": 0.75, "Hf(cyclo[CCHCHCHCH])Cl*": 0.66, "HfH(cyclo[CCHCHCHCH])Cl*": 0.42}, "most_limiting_step": "The face is still slowly filling with C, of which the doses remove less than they bring."}}, "optB88-vdW": {"outcomes": {"50 to 100 °C": "no growth of HfN", "125 to 375 °C": "no growth of HfN, with solid C favoured", "400 to 475 °C": "no growth of HfN, with solid HfC favoured", "500 to 600 °C": "no growth of HfN, with solid C favoured", "625 °C": "self-limited growth, off the film's composition, with solid C favoured", "650 °C": "self-limited growth, off the film's composition, with solid C favoured; the precursor by itself deposits more if its residues can form HfC"}, "°C": [100, 150, 200, 250, 300, 350, 400], "Hf in a cycle": [0, 0, 0, 0, 0, 0, 0], "N in a cycle": [0, 0, 0, 0, 0, 0, 0], "Hf from the precursor alone, with no sink for its carbon": [0, 0, 0, 0, 0, 0, 0], "Hf from the precursor alone, if its residues can form solids, and its carbon graphite, with no barrier": [0, 0, 0, 0, 0, 0, 0], "C left in broken ligands by its first dose": [7.4, 7.3, 7.3, 7.9, 9.4, 10, 11], "at_400_°C_where_the_cycles_give_no_growth": {"left_on_each_nm2": {"CHCC*": 3.4, "Hf(cyclo[CCHCHCHCH])(NH)Cl*": 0.35, "CHCCH*": 0.28, "Hf(cyclo[CCHCHCHCH])Cl*": 0.19}, "most_limiting_step": "The face is still slowly filling with C, of which the doses remove less than they bring."}}, "RPBE": {"outcomes": {"50 to 125 °C": "no growth of HfN", "150 to 275 °C": "no growth of HfN, with solid HfC favoured", "300 to 325 °C": "no growth of HfN, with solid C favoured", "350 to 500 °C": "no growth of HfN, with solid HfC favoured", "525 to 650 °C": "no growth of HfN"}, "°C": [100, 150, 200, 250, 300, 350, 400], "Hf in a cycle": [0, 0, 0, 0, 0, 0, 0], "N in a cycle": [0, 0, 0, 0, 0, 0, 0], "Hf from the precursor alone, with no sink for its carbon": [0, 0, 0, 0, 0, 0, 0], "Hf from the precursor alone, if its residues can form solids, and its carbon graphite, with no barrier": [0, 0, 0, 0, 0, 0, 0], "C left in broken ligands by its first dose": [0.93, 0.92, 0.92, 1.0, 1.6, 2.0, 1.8], "at_400_°C_where_the_cycles_give_no_growth": {"left_on_each_nm2": {"Cl*": 0.85, "Hf(cyclo[CCHCHCHCH])Cl*": 0.57, "CHCC*": 0.57, "HfH(cyclo[CCHCHCHCH])Cl*": 0.24}, "most_limiting_step": "The face is still slowly filling with C and Cl, of which the doses remove less than they bring."}}, "rev-vdW-DF2, if every adsorbate crowds every other": {"50 to 100 °C": "no growth of HfN", "125 to 325 °C": "no growth of HfN, with solid C favoured", "350 to 425 °C": "no growth of HfN, with solid HfC favoured", "450 to 550 °C": "no growth of HfN, with solid C favoured", "575 to 600 °C": "no growth of HfN, with solid C favoured; the precursor by itself deposits more if its residues can form HfC", "625 to 650 °C": "self-limited growth, with solid C favoured; the precursor by itself deposits more if its residues can form HfC"}, "rev-vdW-DF2, if a metal atom can join or leave the film with one halogen, as at a kink": {"50 to 100 °C": "no growth of HfN", "125 to 300 °C": "no growth of HfN, with solid C favoured", "325 °C": "no growth of HfN, with solid HfC favoured", "350 to 425 °C": "no growth of HfN, with solid C favoured", "450 °C": "no growth of HfN, with solid HfC favoured", "475 to 575 °C": "no growth of HfN, with solid C favoured", "600 °C": "no growth of HfN, with solid C favoured; the precursor by itself deposits more if its residues can form HfC", "625 °C": "self-limited growth, with solid C favoured; the precursor by itself deposits more if its residues can form HfC", "650 °C": "self-limited growth, off the film's composition, with solid C favoured; the precursor by itself deposits more if its residues can form HfC"}}, "one_simulated_cycle": {"about": "Cycle 100 of rev-vdW-DF2's simulation at 625 °C, on each nm². Only the largest amounts are given.", "doses": [{"dose": "HfCp2Cl2", "gases_given_off_less_taken_up": {"C2H2(g)": 1.4, "HCN(g)": 1.0, "H2(g)": 0.5, "HfCp2Cl2(g)": -0.45, "HfCl4(g)": 0.22}, "left_after_its_purge": {"Hf*": 3.6, "CHCN*": 3.3, "CHCC*": 0.82, "C2*": 0.73, "CN*": 0.32, "Cl*": 0.081}, "change_in_solids": {}}, {"dose": "(CH3)3CNH2", "gases_given_off_less_taken_up": {"H2(g)": 30, "(CH3)3CNH2(g)": -25, "CH3C(CH3)NH(g)": 21, "CH3(g)": 3.9, "CH2CCH2(g)": 3.5, "C2H2(g)": 3.0, "CH3C(CH2)CH3(g)": 2.6}, "left_after_its_purge": {"CHCN*": 4.2, "Hf*": 3.4, "CN*": 0.4, "CHCC*": 0.28, "C2*": 0.25, "C*": 0.079}, "change_in_solids": {"HfN(s)": 0.2}}], "atoms_still_piling_up_in_each_cycle": {"Hf": 0.022}}, "simulated_window_up_to_400_°C": {"rev-vdW-DF2": "none", "r²SCAN+rVV10": "none", "optB88-vdW": "none", "RPBE": "none", "agreement": "No functional has one.", "rev-vdW-DF2, if every adsorbate crowds every other": "none", "rev-vdW-DF2, if the steps whose tops weren't found have no barrier": "none", "rev-vdW-DF2, if a metal atom can join or leave the film with one halogen, as at a kink": "none"}}